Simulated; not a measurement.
{"material": "amorphous Si₇₈Y₂₂ oxynitride with 73% N", "family": "silicate glasses and oxynitrides", "design": {"base": "Si", "second": "Y", "second_percent": 22, "third": null, "third_percent": 0, "fourth": null, "fourth_percent": 0, "nitrogen": 73}, "nominal_atomic_percent": {"N": 42.39, "O": 15.68, "Si": 32.71, "Y": 9.23}, "method": "One cell of this glass, which learned potentials quenched from the melt and DFT then relaxed. One cell's values scatter about the glass's. Springs kept the hot anions from pairing. So fast a quench leaves more disorder than a real glass has, and the composition may really crystallise or unmix. VASP then calculated the cells in r²SCAN+rVV10 at one k-point, without spin. A cell counts as relaxed if no force is over 0.15 eV/Å. A learned potential proposes how the ions follow a strain or a field, and directions in which it slides are pinned. That can leave one cell's modulus a fifth too high. The moduli are Voigt's averages, an upper bound. Neighbours are counted within 1.32 times the cation's usual distance to its three nearest anions, and their means are over the cations. The mean bond length averages each kind of bond's median. The formation energy is from the elements' crystals and molecules, whose runs had their own cutoff and k-meshes, with no correction. The electrons' responses are plain r²SCAN's. The spectrum is of independent electrons on a finer mesh, with the empty bands raised by HSE06's shift. Tauc's line is fitted where α is 30,000 to 200,000 per cm, and no gap is given where it ends well below the cells' lowest transitions. The index is at 633 nm, from ε∞ in a finite field, with that spectrum's dispersion.", "check_against_measurements": {"summary": "Against measurements on dense films and bulk glasses of oxides and oxynitrides, this method's mean error, and its root-mean-square error in a change, were: density 1% low and 5% (45 cases); Young's modulus 18% low and 21% (29 cases); index 1% high and 3% (34 cases); dielectric constant κ 3% low and 37% (76 cases); Tauc gap 13% low and 23% (31 cases, and 1 with no value). Over amorphous materials of all sorts, they were 1% high and 2% for 50 bond lengths, and 1% high and 13% for 53 coordination numbers. No formation energy or thermal conductivity was compared.", "properties": {"density": {"bar": "met", "least_change_taken_as_resolved": "12%"}, "Young's modulus": {"bar": "missed, with an error in a change of 21% (23% among films), against a bar of 11% and 64% for predicting no change", "least_change_taken_as_resolved": "26%"}, "refractive index": {"bar": "missed, with an error in a change of 4.1% among films, against a bar of 3.5% and 19% for predicting no change", "least_change_taken_as_resolved": "7%"}, "dielectric constant κ": {"bar": "missed, with an error in a change of 37% (45% among films), against a bar of 15% and 90% for predicting no change", "least_change_taken_as_resolved": "45%"}, "Tauc gap": {"bar": "missed, with an error in a change of 23%, against a bar of 9% and 39% for predicting no change", "least_change_taken_as_resolved": "26%"}, "mean bond length": {"bar": "missed, with an error in a change of 2.7% among films, against a bar of 2% and 22% for predicting no change", "least_change_taken_as_resolved": "4%"}, "mean coordination number": {"bar": "missed, with an error in a change of 13% (15% among films), against a bar of 10% and 69% for predicting no change", "least_change_taken_as_resolved": "17%"}}}, "atoms_in_the_cell": {"N": 42, "O": 16, "Si": 32, "Y": 10}, "density_g_per_cm3": 3.613, "youngs_modulus_gpa": 182.72, "mean_coordination": 4.643, "mean_bond_length_angstrom": 1.974, "formation_energy_ev_per_atom": -1.809, "bulk_modulus_gpa": 132.309, "shear_modulus_gpa": 71.946, "failures": [], "structure_from_the_learned_potential": {"cubic_cell_side_angstrom": 10.655, "positions_angstrom": {"N": [[5.414, 9.81, 4.422], [7.802, 2.54, 9.445], [7.146, 0.803, 0.749], [7.32, 5.098, 8.275], [8.507, 3.118, 4.099], [0.746, 6.909, 4.11], [0.722, 3.747, 0.447], [0.249, 1.843, 5.945], [5.284, 3.137, 8.143], [8.94, 9.146, 0.67], [0.31, 2.194, 3.051], [4.205, 5.116, 4.049], [3.841, 5.427, 7.618], [1.702, 4.363, 2.907], [3.953, 7.905, 0.431], [7.944, 0.55, 5.483], [4.462, 0.359, 1.51], [7.522, 7.742, 6.472], [1.861, 4.025, 6.303], [9.992, 5.096, 2.503], [5.457, 5.98, 1.75], [1.441, 6.957, 1.519], [1.31, 5.172, 8.824], [4.209, 8.303, 8.358], [7.922, 3.122, 6.808], [4.884, 5.209, 10.176], [2.022, 9.591, 1.906], [2.088, 6.937, 6.74], [0.815, 2.367, 8.555], [6.628, 5.209, 5.519], [8.779, 0.613, 2.76], [6.91, 7.244, 10.268], [8.883, 2.96, 1.315], [6.284, 7.193, 3.877], [6.342, 3.377, 1.313], [6.433, 9.001, 1.746], [4.707, 7.526, 5.852], [8.799, 10.075, 8.536], [3.337, 2.445, 4.014], [2.394, 9.134, 5.157], [5.946, 1.996, 5.068], [9.185, 5.472, 10.5]], "O": [[3.871, 3.691, 1.732], [3.11, 3.31, 9.445], [0.467, 8.9, 9.714], [8.387, 7.12, 2.107], [5.469, 9.905, 9.944], [9.906, 0.585, 0.067], [10.419, 8.069, 6.299], [2.147, 1.656, 1.189], [2.999, 10.361, 10.06], [10.44, 9.998, 4.32], [5.668, 0.086, 7.095], [2.893, 1.611, 6.796], [9.097, 7.1, 8.493], [8.1, 9.058, 3.918], [3.792, 7.779, 3.169], [9.271, 5.63, 6.283]], "Si": [[7.69, 8.031, 1.005], [3.746, 7.158, 7.236], [3.983, 9.024, 9.791], [2.745, 8.063, 1.727], [6.133, 0.352, 5.552], [9.294, 2.257, 2.818], [8.692, 0.158, 1.115], [1.268, 2.899, 1.847], [7.48, 2.495, 0.423], [6.965, 3.375, 8.321], [2.832, 0.185, 1.082], [9.816, 4.363, 0.931], [5.843, 10.38, 0.86], [6.332, 6.9, 5.589], [8.087, 6.085, 9.418], [4.293, 4.358, 8.855], [3.26, 3.956, 3.288], [2.06, 5.332, 7.332], [0.871, 5.872, 2.754], [3.977, 8.707, 4.806], [1.431, 2.466, 6.969], [6.549, 8.827, 3.451], [5.123, 4.434, 1.027], [8.886, 10.446, 4.273], [7.634, 2.307, 5.301], [9.79, 9.762, 9.835], [7.83, 4.862, 6.631], [1.249, 7.786, 5.505], [9.123, 7.256, 6.799], [1.395, 3.616, 9.518], [5.269, 6.747, 0.2], [4.855, 6.427, 3.272]], "Y": [[1.622, 0.725, 4.565], [0.127, 3.864, 4.742], [4.098, 1.19, 8.461], [5.202, 1.925, 2.865], [6.87, 9.119, 8.18], [9.416, 1.518, 7.976], [7.736, 5.212, 3.033], [0.42, 6.777, 9.987], [10.522, 8.553, 2.602], [4.387, 3.645, 5.84]]}}, "structure_relaxed_by_dft": {"cubic_cell_side_angstrom": 10.655, "positions_angstrom": {"N": [[5.413, 9.808, 4.418], [7.808, 2.539, 9.453], [7.142, 0.819, 0.774], [7.324, 5.098, 8.274], [8.51, 3.104, 4.099], [0.742, 6.885, 4.14], [0.731, 3.763, 0.452], [0.244, 1.834, 5.936], [5.293, 3.121, 8.148], [8.926, 9.145, 0.654], [0.324, 2.204, 3.057], [4.25, 5.086, 4.039], [3.843, 5.421, 7.614], [1.724, 4.376, 2.899], [3.934, 7.912, 0.435], [7.945, 0.544, 5.491], [4.456, 0.391, 1.489], [7.527, 7.741, 6.474], [1.849, 4.028, 6.304], [9.996, 5.099, 2.507], [5.428, 6.003, 1.739], [1.419, 6.977, 1.533], [1.31, 5.169, 8.827], [4.22, 8.287, 8.369], [7.93, 3.126, 6.806], [4.897, 5.205, 10.169], [2.023, 9.612, 1.925], [2.094, 6.94, 6.745], [0.823, 2.367, 8.553], [6.65, 5.214, 5.506], [8.8, 0.603, 2.769], [6.9, 7.248, 10.255], [8.903, 2.945, 1.316], [6.281, 7.193, 3.871], [6.386, 3.424, 1.345], [6.424, 9.008, 1.74], [4.709, 7.518, 5.849], [8.796, 10.07, 8.525], [3.341, 2.435, 3.994], [2.395, 9.132, 5.164], [5.949, 1.997, 5.075], [9.176, 5.471, 10.505]], "O": [[3.891, 3.681, 1.725], [3.114, 3.31, 9.437], [0.471, 8.888, 9.695], [8.37, 7.116, 2.104], [5.462, 9.91, 9.941], [9.909, 0.577, 0.051], [10.423, 8.079, 6.312], [2.137, 1.665, 1.172], [2.986, 10.364, 10.055], [10.442, 9.971, 4.33], [5.652, 0.076, 7.089], [2.909, 1.644, 6.789], [9.101, 7.099, 8.503], [8.102, 9.05, 3.911], [3.777, 7.771, 3.175], [9.282, 5.635, 6.296]], "Si": [[7.673, 8.032, 0.996], [3.75, 7.153, 7.235], [3.97, 9.025, 9.793], [2.727, 8.08, 1.733], [6.133, 0.348, 5.549], [9.309, 2.249, 2.824], [8.697, 0.163, 1.117], [1.277, 2.907, 1.85], [7.493, 2.506, 0.433], [6.974, 3.374, 8.324], [2.821, 0.194, 1.079], [9.818, 4.366, 0.936], [5.839, 10.39, 0.858], [6.34, 6.9, 5.585], [8.079, 6.086, 9.423], [4.307, 4.349, 8.85], [3.272, 3.957, 3.279], [2.061, 5.334, 7.336], [0.877, 5.873, 2.763], [3.978, 8.712, 4.818], [1.428, 2.466, 6.962], [6.545, 8.824, 3.444], [5.136, 4.45, 1.028], [8.889, 10.436, 4.285], [7.638, 2.303, 5.308], [9.79, 9.752, 9.825], [7.835, 4.865, 6.63], [1.251, 7.791, 5.517], [9.128, 7.267, 6.813], [1.398, 3.614, 9.522], [5.253, 6.759, 0.182], [4.85, 6.429, 3.277]], "Y": [[1.611, 0.718, 4.544], [0.112, 3.895, 4.756], [4.092, 1.178, 8.457], [5.206, 1.939, 2.859], [6.868, 9.123, 8.185], [9.434, 1.51, 7.975], [7.706, 5.19, 3.019], [0.426, 6.775, 9.985], [10.461, 8.515, 2.625], [4.359, 3.616, 5.848]]}}, "run_times": ["melt and quench on the learned potential PET-MAD-S 1.6 (with VASP's single points, to correct its pressure), 6 runs (98 to 100 atoms): 5,236 to 7,426 s each on 4 vCPUs (AMD EPYC).", "r²SCAN+rVV10 relaxation in VASP, 6 runs (98 to 100 atoms): 267 to 1,134 s each on 16 vCPUs (AMD EPYC).", "r²SCAN response to a field in VASP, 4 runs (98 to 100 atoms): 1,312 to 1,341 s each on 16 vCPUs (AMD EPYC, Intel Xeon).", "r²SCAN+rVV10 force constants in VASP, 4 runs (98 to 100 atoms): 573 to 647 s each on 16 vCPUs (AMD EPYC, Intel Xeon).", "r²SCAN+rVV10 elastic constants in VASP, 6 runs (98 to 100 atoms): 374 to 978 s each on 16 vCPUs (AMD EPYC, Intel Xeon).", "HSE06 levels in VASP, 4 runs (98 to 100 atoms): 134 to 169 s each on 16 vCPUs (AMD EPYC).", "r²SCAN optical spectrum in VASP, 4 runs (98 to 100 atoms): 539 to 708 s each on 16 vCPUs (AMD EPYC)."]}